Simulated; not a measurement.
{"material": "amorphous Ca₀.₉La₀.₁O₁.₀₅ on GaN", "family": "amorphous insulators on GaN and silicon carbide", "design": {"channel": "GaN", "host": "Ca", "guest": "La", "share": 0.1, "nitrogen": 0}, "what": "one cell of amorphous Ca₀.₉La₀.₁O₁.₀₅", "formula": "Ca50La6O59", "method": "Quenched from the melt with the learned potential PET-MAD, which also gave the vibrations, and relaxed with its cell in r²SCAN (our DFT code). The gap with vibrations is from one snapshot, so its difference from the gap at rest is noisy. A gap is at Γ. It passes over one filled level for every 20 anions, and up to as many empty ones that are spread over fewer than ten atoms. Our DFT code is version 0.2.0, and VASP is version 6.6.1, in our patched build r10. PET-MAD gives forces in two ways, as the gradient of its energy and by a quicker direct prediction, which needn't agree with it. This cell was quenched with the gradient, and the glasses in the method's own check against measurements with the direct forces. The optical permittivity is from r²SCAN in VASP.", "check_against_measurements": {"summary": "Barriers for holes were compared with 18 photoemission values from three groups, mostly of simple oxides on GaN. A change of insulator within one group's values was 0.63 eV off, against 1.03 eV for predicting no change, but among the metal oxides alone it was hardly better than predicting no change. Barriers for electrons failed the same check (1.6 eV off, no better than no change), and oxynitrides, the interface's own dipole and the other properties are unchecked.", "properties": {"barrier for holes": {"bar": "missed, with an error in a change of 0.63 eV, where 0.5 was allowed and predicting no change gives 1.03", "least_change_taken_as_resolved": "0.65 eV"}}, "failed": {"barrier for electrons": "an error in a change of 1.63 eV, against a bar of 0.50 and 1.60 for predicting no change"}}, "known_limit": "Against 12 measured cases on GaN and SiC, ten of this method's conduction edges were within about 0.8 eV, as often high as low. MgO's was about 3 eV too low, and that of an oxide of Al and Ti 1.5 eV too high. So a change in the barrier for electrons between insulators was no better than predicting none.", "caveats": ["By our own rule, a cell is partly crystallised if its cations' strongest Bragg peak is over half a perfect crystal's. Glassy ones have 0.15 to 0.4 of it, and some lie between.", "The hybrid's gaps of these glasses can miss those of real films by about 2 eV either way. Silica's is 9.9 eV against a measured 8.9 (Afanas'ev and Stesmans, 2000), and MgO's barriers on GaN are 2.3 eV for holes and 0.1 for electrons, against a measured 1.2 and 2.8 (Supardan and colleagues, 2019)."], "quench_ps": 13.8, "partly_crystallised": false, "density_g_cm3": 3.363, "optical_permittivity_zz": 3.419, "gap_ev": {"r2scan": 3.439, "hse06": 4.376, "dielectric_dependent_pbe0": 5.463, "dielectric_dependent_pbe0_with_vibrations": 5.241}, "cations": {"Ca": {"anions_around": 5.0, "median_bond_angstrom": 2.326}, "La": {"anions_around": 5.833, "median_bond_angstrom": 2.445}}, "largest_force_left_ev_angstrom": 0.042, "structure_from_learned_potential": {"lattice_angstrom": [[12.289, 0.0, 0.0], [0.0, 12.289, 0.0], [0.0, 0.0, 12.289]], "sites_fractional": [["Ca", 0.5277, 0.8576, 0.204], ["O", 0.5495, 0.4339, 0.4777], ["O", 0.8907, 0.6797, 0.1789], ["La", 0.3198, 0.3538, 0.6452], ["O", 0.0293, 0.2346, 0.4363], ["O", 0.3422, 0.2742, 0.8307], ["Ca", 0.3553, 0.3777, 0.1468], ["Ca", 0.1864, 0.5327, 0.3747], ["O", 0.5241, 0.136, 0.3143], ["Ca", 0.3829, 0.6494, 0.8814], ["O", 0.4535, 0.9878, 0.0899], ["O", 0.9649, 0.871, 0.8095], ["Ca", 0.6641, 0.0481, 0.4021], ["Ca", 0.3186, 0.73, 0.248], ["Ca", 0.9597, 0.2589, 0.8016], ["O", 0.8566, 0.8075, 0.5499], ["O", 0.203, 0.0182, 0.893], ["Ca", 0.7144, 0.6956, 0.2109], ["Ca", 0.764, 0.9662, 0.1534], ["O", 0.5695, 0.2986, 0.9973], ["Ca", 0.829, 0.9649, 0.9069], ["Ca", 0.9366, 0.6104, 0.0204], ["O", 0.3407, 0.8501, 0.5861], ["O", 0.1762, 0.9659, 0.1258], ["Ca", 0.3193, 0.9003, 0.9927], ["Ca", 0.0589, 0.7099, 0.8174], ["O", 0.0718, 0.4848, 0.01], ["O", 0.5359, 0.692, 0.5468], ["O", 0.6583, 0.8284, 0.0713], ["O", 0.0736, 0.7341, 0.0028], ["O", 0.6786, 0.0734, 0.0124], ["O", 0.8304, 0.3506, 0.9339], ["Ca", 0.1774, 0.1735, 0.7897], ["O", 0.8295, 0.1064, 0.7943], ["Ca", 0.8294, 0.4841, 0.5166], ["Ca", 0.1814, 0.1414, 0.0468], ["O", 0.3717, 0.8873, 0.3165], ["O", 0.5087, 0.6806, 0.2639], ["O", 0.235, 0.4825, 0.5455], ["Ca", 0.5175, 0.8304, 0.7047], ["Ca", 0.4029, 0.0731, 0.5074], ["O", 0.7504, 0.5986, 0.6382], ["Ca", 0.1987, 0.6119, 0.0558], ["O", 0.0875, 0.2491, 0.9354], ["O", 0.7683, 0.3133, 0.4563], ["O", 0.5932, 0.1598, 0.7307], ["Ca", 0.7029, 0.4047, 0.0792], ["Ca", 0.9481, 0.9849, 0.6666], ["O", 0.8117, 0.055, 0.5381], ["La", 0.7915, 0.4817, 0.7907], ["Ca", 0.6085, 0.2982, 0.5934], ["Ca", 0.9787, 0.3318, 0.0622], ["Ca", 0.0404, 0.7793, 0.1881], ["Ca", 0.4473, 0.3073, 0.3734], ["O", 0.5294, 0.402, 0.2149], ["Ca", 0.4949, 0.5815, 0.1133], ["O", 0.8958, 0.3851, 0.6684], ["O", 0.854, 0.6469, 0.863], ["Ca", 0.2067, 0.8956, 0.4257], ["Ca", 0.5717, 0.9374, 0.9484], ["Ca", 0.1706, 0.2453, 0.3176], ["O", 0.0354, 0.8728, 0.3469], ["Ca", 0.6819, 0.7076, 0.9337], ["O", 0.8401, 0.3865, 0.2027], ["O", 0.9247, 0.9546, 0.072], ["La", 0.6952, 0.215, 0.8758], ["O", 0.44, 0.2426, 0.5438], ["O", 0.687, 0.8707, 0.322], ["O", 0.3511, 0.4913, 0.997], ["O", 0.2871, 0.3898, 0.3127], ["O", 0.6665, 0.5771, 0.0584], ["O", 0.304, 0.6726, 0.4257], ["O", 0.3838, 0.5163, 0.734], ["O", 0.0294, 0.1448, 0.68], ["O", 0.2843, 0.098, 0.6547], ["Ca", 0.5618, 0.5605, 0.6699], ["Ca", 0.4677, 0.5787, 0.4105], ["O", 0.6232, 0.4, 0.7568], ["Ca", 0.4668, 0.8295, 0.457], ["Ca", 0.1946, 0.3967, 0.899], ["Ca", 0.8182, 0.7584, 0.7207], ["O", 0.1029, 0.9275, 0.5751], ["O", 0.4286, 0.9362, 0.8293], ["Ca", 0.917, 0.5395, 0.2829], ["Ca", 0.1327, 0.1152, 0.5366], ["O", 0.5589, 0.9677, 0.5452], ["O", 0.754, 0.5793, 0.3664], ["O", 0.3309, 0.2014, 0.1424], ["O", 0.6939, 0.8789, 0.8], ["La", 0.2332, 0.9188, 0.7212], ["O", 0.9976, 0.5461, 0.4465], ["La", 0.5255, 0.1633, 0.1255], ["La", 0.2798, 0.6509, 0.6207], ["Ca", 0.6729, 0.4176, 0.3371], ["Ca", 0.4697, 0.3957, 0.8752], ["O", 0.0532, 0.206, 0.1832], ["O", 0.1462, 0.3551, 0.7294], ["Ca", 0.064, 0.4654, 0.6096], ["O", 0.5467, 0.6803, 0.815], ["Ca", 0.0165, 0.0279, 0.2162], ["O", 0.8363, 0.0676, 0.2873], ["Ca", 0.0665, 0.9138, 0.9697], ["Ca", 0.3217, 0.0341, 0.2314], ["Ca", 0.0133, 0.7322, 0.5049], ["Ca", 0.6906, 0.0213, 0.6689], ["O", 0.1581, 0.6432, 0.2271], ["O", 0.3659, 0.7253, 0.0603], ["O", 0.2441, 0.0837, 0.392], ["O", 0.2451, 0.7416, 0.8043], ["Ca", 0.8926, 0.2206, 0.5607], ["Ca", 0.4244, 0.1168, 0.7753], ["O", 0.0883, 0.6475, 0.6489], ["Ca", 0.7095, 0.7158, 0.4819], ["Ca", 0.8924, 0.2412, 0.3105], ["Ca", 0.8709, 0.9313, 0.4123]]}, "structure_after_r2scan": {"lattice_angstrom": [[12.099, 0.197, 0.39], [0.197, 12.652, 0.137], [0.39, 0.137, 12.214]], "sites_fractional": [["Ca", 0.5274, 0.8534, 0.1947], ["O", 0.5322, 0.4361, 0.4846], ["O", 0.8831, 0.6611, 0.1748], ["La", 0.3185, 0.3758, 0.6467], ["O", 0.022, 0.2343, 0.4344], ["O", 0.3399, 0.2763, 0.8238], ["Ca", 0.3756, 0.3728, 0.1479], ["Ca", 0.1927, 0.522, 0.3699], ["O", 0.5222, 0.1259, 0.3406], ["Ca", 0.3576, 0.6445, 0.8657], ["O", 0.4661, 0.9912, 0.0889], ["O", 0.0083, 0.8836, 0.8135], ["Ca", 0.6678, 0.03, 0.4161], ["Ca", 0.308, 0.7339, 0.2418], ["Ca", 0.9838, 0.3142, 0.8063], ["O", 0.8571, 0.7969, 0.5108], ["O", 0.2151, 0.0198, 0.8871], ["Ca", 0.7029, 0.6746, 0.1887], ["Ca", 0.7703, 0.9577, 0.1733], ["O", 0.574, 0.2933, 0.0001], ["Ca", 0.8502, 0.8896, 0.9254], ["Ca", 0.9301, 0.5975, 0.0123], ["O", 0.307, 0.8547, 0.5599], ["O", 0.1894, 0.9727, 0.1208], ["Ca", 0.3477, 0.9142, 0.9772], ["Ca", 0.0608, 0.7126, 0.8108], ["O", 0.0679, 0.475, 0.0303], ["O", 0.5265, 0.6999, 0.5372], ["O", 0.6824, 0.8309, 0.053], ["O", 0.0675, 0.7199, 0.9987], ["O", 0.6883, 0.0875, 0.0608], ["O", 0.833, 0.3529, 0.9354], ["Ca", 0.1813, 0.1748, 0.7953], ["O", 0.7932, 0.0387, 0.8416], ["Ca", 0.8148, 0.4877, 0.5193], ["Ca", 0.1889, 0.1413, 0.0462], ["O", 0.3686, 0.8817, 0.3095], ["O", 0.5063, 0.6727, 0.2233], ["O", 0.223, 0.4903, 0.5436], ["Ca", 0.5301, 0.8259, 0.7155], ["Ca", 0.4022, 0.0812, 0.5004], ["O", 0.7427, 0.6032, 0.6411], ["Ca", 0.1892, 0.6032, 0.0673], ["O", 0.0946, 0.2539, 0.9418], ["O", 0.7624, 0.3162, 0.4708], ["O", 0.6091, 0.1726, 0.7543], ["Ca", 0.6946, 0.399, 0.0852], ["Ca", 0.9384, 0.0201, 0.71], ["O", 0.8155, 0.0654, 0.5734], ["La", 0.7698, 0.4913, 0.8003], ["Ca", 0.6081, 0.2995, 0.6037], ["Ca", 0.9743, 0.3236, 0.0712], ["Ca", 0.0176, 0.7703, 0.183], ["Ca", 0.4448, 0.3073, 0.3891], ["O", 0.5457, 0.3579, 0.2261], ["Ca", 0.4866, 0.6102, 0.0588], ["O", 0.8873, 0.4022, 0.6735], ["O", 0.8663, 0.6557, 0.8498], ["Ca", 0.2002, 0.9154, 0.4237], ["Ca", 0.6058, 0.9662, 0.9509], ["Ca", 0.1729, 0.2399, 0.3036], ["O", 0.0479, 0.8675, 0.3389], ["Ca", 0.682, 0.7131, 0.91], ["O", 0.8324, 0.3755, 0.2099], ["O", 0.9381, 0.9232, 0.0872], ["La", 0.72, 0.1993, 0.8974], ["O", 0.4413, 0.2367, 0.5668], ["O", 0.6526, 0.8642, 0.324], ["O", 0.354, 0.4892, 0.9981], ["O", 0.2885, 0.3791, 0.3114], ["O", 0.6763, 0.5695, 0.0332], ["O", 0.3133, 0.6535, 0.4072], ["O", 0.3724, 0.5303, 0.7217], ["O", 0.0177, 0.1744, 0.7017], ["O", 0.275, 0.0942, 0.652], ["Ca", 0.5531, 0.566, 0.6601], ["Ca", 0.4893, 0.5894, 0.393], ["O", 0.6147, 0.4143, 0.7485], ["Ca", 0.4669, 0.846, 0.4559], ["Ca", 0.2018, 0.3945, 0.9132], ["Ca", 0.8385, 0.7441, 0.6846], ["O", 0.073, 0.9706, 0.5674], ["O", 0.472, 0.9547, 0.831], ["Ca", 0.9121, 0.5237, 0.2781], ["Ca", 0.1302, 0.1363, 0.5419], ["O", 0.5514, 0.9677, 0.5624], ["O", 0.7304, 0.5735, 0.3588], ["O", 0.3257, 0.2035, 0.1476], ["O", 0.7056, 0.845, 0.7797], ["La", 0.2046, 0.9254, 0.7086], ["O", 0.9848, 0.5378, 0.4418], ["La", 0.5342, 0.1655, 0.1492], ["La", 0.2777, 0.6627, 0.5973], ["Ca", 0.674, 0.4049, 0.3433], ["Ca", 0.4761, 0.3781, 0.875], ["O", 0.0458, 0.1933, 0.1847], ["O", 0.1391, 0.39, 0.7451], ["Ca", 0.0526, 0.4924, 0.614], ["O", 0.5327, 0.6711, 0.8266], ["Ca", 0.0223, 0.0152, 0.2162], ["O", 0.8417, 0.0499, 0.3099], ["Ca", 0.0963, 0.9016, 0.9781], ["Ca", 0.325, 0.0308, 0.2257], ["Ca", 0.0144, 0.7148, 0.4571], ["Ca", 0.6807, 0.0148, 0.6918], ["O", 0.1443, 0.6428, 0.2369], ["O", 0.345, 0.7305, 0.0423], ["O", 0.2445, 0.0913, 0.3908], ["O", 0.2447, 0.7529, 0.7802], ["Ca", 0.8892, 0.236, 0.5724], ["Ca", 0.4316, 0.122, 0.7537], ["O", 0.0729, 0.6722, 0.6279], ["Ca", 0.7067, 0.7287, 0.4557], ["Ca", 0.8892, 0.226, 0.3156], ["Ca", 0.9196, 0.9556, 0.4579]]}, "run_times": ["r²SCAN and HSE06 on the channel's crystal in our DFT code (4 atoms): 11 s on 16 vCPUs (Intel Xeon).", "melt and quench of the insulator on the channel with PET-MAD, 10 runs (292 atoms): 923 to 1,870 s each on 16 vCPUs (AMD EPYC, Intel Xeon).", "r²SCAN relaxation of the stack in our DFT code, 10 runs (382 atoms): 639 to 1,690 s each on 16 vCPUs (Intel Xeon).", "melt, quench and vibrations of the glass with PET-MAD, on its energy's gradient, 6 runs (115 atoms): 3,097 to 3,681 s each on 4 vCPUs (AMD EPYC).", "r²SCAN relaxation of the glass in our DFT code, 6 runs (115 atoms): 182 to 1,508 s each on 16 vCPUs (AMD EPYC, Intel Xeon).", "levels of the glass in our DFT code, once with HSE06 and twice with dielectric-dependent PBE0, 6 runs (115 atoms): 316 to 742 s each on 16 vCPUs (AMD EPYC, Intel Xeon)."]}